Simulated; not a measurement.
{"formula": "Rb3AuPb4", "space_group": "Pmmn", "property": "band gap under pressure", "method": {"name": "r²SCAN, from cells of slightly less and more volume with the shape and atoms relaxed, at 0 K", "program": "dft", "known_error": "In our tests of r²SCAN on nine mostly stiff crystals without moments, the gap's dE/d ln V was on average 1.0 eV from the measured one and its dE/dP 7 meV per GPa, though a soft crystal's error per GPa can be many times that."}, "notes": ["The slopes leave out spin–orbit coupling, which can change them.", "The remaining notes are on the crystal's structure and ground state.", "Without spin–orbit coupling, the gap in r²SCAN of a compound of Pb, Bi or Po can be far wider than the real one, as it is in PbTe and Bi₂Te₃."], "caution": "Some of these results are doubtful; see the notes after them.", "structure": {"origin_choice": 2, "cell": {"a": 7.182, "b": 13.408, "c": 6.896}, "sites": [["Rb", "2a", 0.25, 0.25, 0.0528], ["Rb", "4e", 0.25, 0.0001, 0.6753], ["Au", "2b", 0.25, 0.75, 0.8159], ["Pb", "4e", 0.25, 0.6292, 0.1674], ["Pb", "4f", 0.5213, 0.25, 0.5351]], "relaxed_in": "r²SCAN", "starting_structure": "a calculated one from the Materials Project"}, "values": {"gap_slope_with_pressure_meV_per_GPa": -71.0, "gap_slope_with_log_volume_eV": 0.96, "least_direct_gap_slope_with_log_volume_eV": 2.36, "hydrostatic_bulk_modulus_GPa": 13.5}, "ground_state": {"method": "r²SCAN", "program": "dft", "energy_above_hull_meV_per_atom": 0, "band_gap_eV": 0.54, "band_gap_with_spin_orbit_eV": 0.58, "magnetic_order": "none"}, "notes_on_the_results": {"notes": ["With 2% less and more volume (steps of 0.02 in ln V), and the shape and atoms relaxed, the pressure changes by +0.28 and −0.26 GPa, which is a bulk modulus of 13.5 GPa. Each 1% of volume changes a by 0.34%, b by 0.51% and c by 0.15%.", "The r²SCAN gap changes by −20 meV when squeezed and by +18 meV when stretched, so dE/d ln V is 0.96 eV and dE/dP is −71.0 meV per GPa.", "The least direct gap changes by −49 meV when squeezed and by +46 meV when stretched, so its dE/d ln V is 2.36 eV and its dE/dP is −175.7 meV per GPa.", "A slope of under 1 eV in the volume is within the method's error, so even its sign is unsure.", "The remaining notes are on the crystal's structure and ground state.", "The crystal's relaxation moved far from the starting structure."]}, "run_times": {"this_property": ["r²SCAN relaxation in a fixed cell, 6 runs (16 atoms, 64 k-points): from 15 s (1 step) to 45 s (4 steps) on 16 vCPUs (Intel Xeon), summing to 3.1 min.", "r²SCAN single point with band energies, 3 runs (16 atoms, bands at 33 k-points): from 13 s (36 k-points) to 20 s (48 k-points) on 16 vCPUs (Intel Xeon), summing to 47 s.", "Together these used 62 vCPU-minutes."]}}